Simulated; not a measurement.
{"formula": "AgPd(IO3)3", "space_group": "P-1", "property": "relaxed structure and ground state", "method": {"name": "r²SCAN+D3", "program": "dft", "in_general": "The crystal is relaxed with density functional theory in a plane-wave PAW code, using r²SCAN+D3, with spin. That is r²SCAN, a meta-GGA functional, with the D3(BJ) correction for dispersion forces. DFT starts from a learned potential's guess (PET-MAD or PET-OMat) where that lies near the starting structure, and from the starting structure too where the guess goes far. A few collinear magnetic orders are tried wherever a moment survives, and the relaxation keeps the starting symmetry unless such an order lowers it. All this is at 0 K, for perfectly ordered crystals, without zero-point energy, spin–orbit coupling or a Hubbard U. D3 adds an attraction between pairs of atoms, whose strength goes by their elements and their numbers of neighbours. It is used with Becke–Johnson damping and without its three-body term. D4 has one, but its pair terms differ too, since they depend on charges and have other fitted numbers. In the binding between layers, chains or molecules, that difference outweighed the triples in about half of 38 crystals that we compared. For some elements the pairs' strength can change abruptly with the number of neighbours, which put steps of up to 75 meV per atom in the energies of their measured crystals as we scaled the cells. Such steps turned up with Cr, Mn, Fe, Co, Ni, Ge, Mo, Tc, Ru, Pd, In, Sn, W, Re, Tl and Pb, though seldom with some of them."}, "notes": ["The dispersion term of r²SCAN+D3 can change abruptly with an atom's number of neighbours. As we scaled measured crystals' cells, this put steps of up to 2 meV per atom in the energies of some with Pd. We didn't check this crystal or its elements' references for such a step. One could make its cell and energy wrong."], "values": {"volume_Å3_per_atom": 15.25, "density_g_per_cm3": 5.75, "formation_energy_eV_per_atom": -0.325, "band_gap_eV": 1.85, "least_direct_gap_eV": 1.92, "magnetic_order": "none"}, "structure": {"cell": {"a": 7.21, "b": 7.99, "c": 8.564, "alpha": 63.13, "beta": 76.12, "gamma": 82.28}, "sites": [["Ag", "2i", 0.3041, 0.1687, 0.1632], ["Pd", "1a", 0, 0, 0], ["Pd", "1b", 0, 0, 0.5], ["I", "2i", 0.2487, 0.6394, 0.7706], ["I", "2i", 0.283, 0.2076, 0.5981], ["I", "2i", 0.3062, 0.7085, 0.2148], ["O", "2i", 0.0827, 0.2259, 0.773], ["O", "2i", 0.0963, 0.8621, 0.7297], ["O", "2i", 0.1287, 0.2338, 0.4425], ["O", "2i", 0.2087, 0.5569, 0.0082], ["O", "2i", 0.2794, 0.9288, 0.0107], ["O", "2i", 0.3253, 0.4518, 0.5068], ["O", "2i", 0.3351, 0.8309, 0.3417], ["O", "2i", 0.4421, 0.3344, 0.8639], ["O", "2i", 0.4748, 0.7587, 0.6908]], "relaxed_in": "r²SCAN+D3", "starting_structure": "a measured one from the Crystallography Open Database", "before_relaxation": {"space_group": "P-1", "cell": {"a": 7.315, "b": 7.991, "c": 8.575, "alpha": 63.75, "beta": 76.59, "gamma": 82.27}, "sites": [["Ag", "2i", 0.3167, 0.1786, 0.1575], ["Pd", "1a", 0, 0, 0], ["Pd", "1b", 0, 0, 0.5], ["I", "2i", 0.2465, 0.644, 0.768], ["I", "2i", 0.2798, 0.2091, 0.603], ["I", "2i", 0.3058, 0.7156, 0.2144], ["O", "2i", 0.0791, 0.2238, 0.7721], ["O", "2i", 0.0894, 0.8586, 0.731], ["O", "2i", 0.1405, 0.2263, 0.4422], ["O", "2i", 0.2136, 0.5601, 0.0035], ["O", "2i", 0.2738, 0.9311, 0.0134], ["O", "2i", 0.3214, 0.4513, 0.5092], ["O", "2i", 0.325, 0.8335, 0.3455], ["O", "2i", 0.4461, 0.3266, 0.8576], ["O", "2i", 0.4625, 0.7641, 0.6871]]}}, "measured": ["Measured at 173 K: a = 7.315 Å, b = 7.991 Å, c = 8.575 Å, α = 63.75°, β = 76.59° and γ = 82.27° (Sun et al., Inorganic Chemistry, 2010; COD 4316839). The relaxed volume is 2.3% smaller. In the measured cell, the relaxed fractional coordinates put every atom within 0.12 Å of its measured place."], "notes_on_the_results": {"notes": ["Relaxed AgPd(IO₃)₃: space group P-1, 28 atoms in the primitive cell, 15.25 Å³ per atom, 5.75 g/cm³", "Neighbours: Ag has 7 O at 2.32 to 2.83 Å and 1 Pd at 3.03 Å [1 more O at 3.18 Å]. Pd1 has 4 O (2 at 1.99 and 2 at 2.03 Å) [PdO₄ square]. Pd2 has 4 O (2 at 2.00 and 2 at 2.01 Å) and 2 Ag at 3.03 Å [PdO₄ square]. I1 and I2 have 3 O at 1.78 to 1.90 Å [IO₃ trigonal pyramid]. I3 has 4 O (2 at 1.82, 1 at 1.87 and 1 at 2.44 Å) [IO₃ trigonal pyramid]. O1 has 1 I at 1.86 Å and 1 Pd at 1.99 Å (I–O–Pd 120°). O2, O3 and O5 have 1 I at 1.86 to 1.90 Å, 1 Pd at 2.00 to 2.03 Å (I–O–Pd 111 to 120°) and 1 Ag at 2.66 to 2.82 Å. O4 has 1 I at 1.79 Å and 1 Ag at 2.83 Å (I–O–Ag 108°). O6 has 2 I at 1.78 and 2.44 Å (131° apart). O7, O8 and O9 have 1 I at 1.82 Å and 1 Ag at 2.32 to 2.51 Å (I–O–Ag 110 to 135°).", "The strongest bonds, judged by their lengths, form a three-dimensional network, which would be layers without the I–O bonds of 2.44 Å or more.", "Formation energy: −0.325 eV per atom, from fcc Ag (space group Fm-3m), fcc Pd (space group Fm-3m, ferromagnetic in r²SCAN+D3, unlike the real metal; the moments lower it by about 10 meV per atom), solid I₂ (space group Cmce) and O₂ molecules.", "Magnetism: no moments survive from a start with parallel spins.", "Band gap (r²SCAN+D3): 1.85 eV, indirect, from the zone-boundary point k = (0, 0.5, 0) to the zone-boundary point k = (0.5, 0, 0). The least direct gap is 1.92 eV, at the zone-boundary point k = (0.5, 0, 0.5). Here k is in the reciprocal axes of the conventional cell."]}, "run_times": {"this_calculation": ["The learned potential PET-MAD, first guess at the structure, which DFT may not use (28 atoms): 18 s on 4 vCPUs (Intel Xeon).", "r²SCAN+D3 single point, 2 runs (28 atoms): 12 s (3×3×3 k-mesh, spin-polarised) and 18 s (100 k-points) on 16 vCPUs (AMD EPYC).", "r²SCAN+D3 relaxation (28 atoms, 3×3×3 k-mesh, 9 steps): 20 s on 16 vCPUs (AMD EPYC).", "r²SCAN+D3 single point with band energies, 3 runs (28 atoms, 36 k-points): from 13 s (bands at 53 k-points) to 22 s (bands at 118 k-points) on 16 vCPUs (AMD EPYC), summing to 48 s.", "s-dftd3, D3 dispersion energies at several volumes (28 atoms): 2 s on 4 vCPUs (Intel Xeon).", "Together these used 27 vCPU-minutes."]}}